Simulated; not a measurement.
{"formula": "LiScO2", "space_group": "I4_1/amd", "property": "point defect", "of": {"defect": "Li vacancy"}, "method": {"name": "r²SCAN supercell at one k-point, searched from several starting structures in PBEsol, corrected for its size, and set against HSE06's band edges", "program": "VASP 6.6.1, with our DFT code for the band edges and the permittivity, and pydefect 0.10.1 for the correction", "known_error": "This sort of defect wasn't checked systematically, but donors' levels deeper than 0.1 eV were 0.4 eV from measured ones on average, and anion vacancies' 0.6 eV, and localised holes were up to 0.8 eV too deep; formation energies were 0.5 eV off for Schottky and Frenkel pairs, nearly all in halides, and a like calculation of neutral oxygen vacancies was 0.8 eV off."}, "notes": ["Charges from +3 to −1 were calculated, in a supercell of 96 atoms whose images lie 10.0 Å apart. There, at one mean-value k-point, away from Γ, VASP relaxed 17 defect structures with PBEsol, and then, with r²SCAN, the best at each charge that the defect held. A relaxation stops, often at its first step in the second functional, once it is predicted to gain under 4 meV more in the first or 8 meV in the second, and that gain is counted. One that runs out of steps may have up to 50 meV left. The size correction (after Kumagai and Oba) uses a static permittivity of 17 to 35 by axis.", "The remaining notes are on the crystal's structure and ground state.", "The gap in r²SCAN is typically 20 to 30% too narrow, by our tests."], "caution": "Some of these results are doubtful; see the notes after them.", "values": {"host_band_gap_eV": 5.75, "stable_charges": null, "transition_levels": [{"charges": "+2/+1", "above_valence_band_eV": null, "below_conduction_band_eV": null}, {"charges": "+1/0", "above_valence_band_eV": null, "below_conduction_band_eV": null}, {"charges": "0/-1", "above_valence_band_eV": 0.94, "below_conduction_band_eV": 4.81, "kind": "hole localised at the defect"}], "formation_energy_with_fermi_level_at_valence_band_top_eV": {"+2": 1.47, "+1": null, "0": 2.01, "-1": 2.95}, "formation_energy_with_fermi_level_in_mid_gap_eV": 0.07, "growth_for_these_energies": {"favours_the_defect": "most", "chemical_potentials_from_elements_at_0_K_eV": {"Li": -2.8}, "in_equilibrium_with": ["O₂ gas at 1000 K and 1 bar", "solid Sc₂O₃ from the Materials Project"]}, "opposite_growth": {"chemical_potentials_from_elements_at_0_K_eV": {"Li": 0.0}, "in_equilibrium_with": ["elemental Li"], "adds_to_formation_energy_eV": 2.8}, "unpaired_electrons": {"+2": 1, "+1": 0, "0": 1, "-1": 0}, "capture_of_a_carrier": {"charge_before": 0, "captures": "electron", "zero_phonon_line_eV": 4.82, "relaxation_energy_eV": 1.16, "mean_phonon_energy_meV": 64, "huang_rhys_factor": 18.3, "classical_barrier_to_nonradiative_capture_eV": 2.86, "emission_peak_if_radiative_eV": 3.65, "emission_width_at_300_K_eV": 0.7}}, "structure": {"origin_choice": 2, "cell": {"a": 4.18, "c": 9.277}, "sites": [["Li", "4a", 0, 0.75, 0.125], ["Sc", "4b", 0, 0.25, 0.375], ["O", "8e", 0, 0.25, 0.1461]], "relaxed_in": "r²SCAN", "starting_structure": "a calculated one from the Materials Project"}, "ground_state": {"method": "r²SCAN", "program": "our DFT code", "energy_above_hull_meV_per_atom": 0, "magnetic_order": "none"}, "notes_on_the_results": {"notes": ["Aligned by the mean electrostatic potential, HSE06's valence-band top lies 0.72 eV below r²SCAN's, and its conduction-band bottom 0.49 eV above r²SCAN's, whose gap is 4.55 eV with the supercell's settings. Unless it is said below, a deep level stays put while those edges move, so its depth changes by that edge's shift.", "The charges' crossing (+2/−1) lies 0.49 eV above the valence-band top. At the level (0/−1) the hole is localised on a single O (one with 1 Li and 3 Sc neighbours). Its energy is taken from the orbital that it empties, in the distorted cell with that orbital filled, since r²SCAN would spread it out, and moves with the valence-band top from r²SCAN to HSE06.", "At a charge of −1, its 6 nearest O (at first 2.10 to 2.52 Å away) move about 0.1 Å outwards. At a charge of +2, with one unpaired electron and 81% of the atoms' spin on two O, one O atom nearby moves 1.6 Å towards the site, and then has 1 O at 1.36 Å. At a charge of 0 the defect has the localised hole. 73% of its orbital is on one O. The O's bond to Li, of 1.97 Å, lengthens by 0.20 Å, and its 3 bonds to Sc, of 2.08 Å, lengthen by between 0.11 and 0.18 Å.", "At a charge of +1 it or the atoms near it can rearrange, but the best such structure that was found misses being stable by 0.54 eV where it comes nearest: its 6 nearest O (at first 2.10 to 2.52 Å away) move by up to 0.2 Å outwards and 0.7 Å inwards, and two O have formed a bond of 1.53 Å.", "At a charge of 0 the defect can capture an electron from the conduction-band bottom, which frees 4.82 eV. The atoms then move, by 1.7 amu^½ Å in mass-weighted distance, and give 1.16 eV to phonons, so the emission peaks at 3.65 eV. Of that relaxation, 0.38 eV is the correction for the cell's size, mostly for the ions' polarisation beyond it. The motion and its forces are only those within the cell. By the forces that set off that motion, the phonons' mean energy is 64 meV, and so the Huang–Rhys factor is 18. That makes the band 0.64 eV wide at half its height in the cold, and 0.70 eV at 300 K. The two states' parabolas cross 2.9 eV up, which is the classical barrier to capture without light. Any error in HSE06's gap passes into these energies. Stiff modes rule the phonons' mean energy, so the Huang–Rhys factor is a lower bound. The electron is taken from its band's edge, though by this method it first traps itself in this crystal, by 0.19 eV, which would lower the zero-phonon line by as much. In our tests in GaN, this method's emission peaks were 0.15 to 0.9 eV too low.", "These further numbers aren't settled. A state at a charge of +3 isn't counted, since this method can't put a further, loosely held hole on the same footing as the trapped first one. If it is counted, then by r²SCAN's own states, at +3, +2, +1 and −1, without the trapped one, (+3/+2) lies 0.21 eV above the valence-band top.", "The closed shell at a charge of +1 came out unstable beside a stable open one, from whose structure it wasn't started. So a lower form or spin of it may have been missed, and its energy and levels aren't settled. By this method a hole also traps itself in the perfect crystal, by 0.43 eV, so no more than the rest of its depth binds it to the defect.", "These numbers aren't settled, and are only for information. The charges that came out stable are +2, 0 and −1. With the Fermi level at the valence-band top, the formation energy came out at 2.28 eV at a charge of +1. Counted from the valence-band top, the runs put the level (+2/0) at 0.27 eV.", "O₂ is taken as no richer than at 1000 K and 1 bar, and all else is at 0 K. With the Fermi level less than 2.80 eV below the conduction-band bottom its energy is below zero, so it would form until it had pushed the Fermi level back.", "Only the nearest neighbours are listed, so longer bonds may be left out. HSE06 often makes so wide a gap too narrow, by a few tenths of an eV or, in the widest, by over 2 eV, so levels may lie further from one edge or both than is given, and one just inside the true gap may be missed. The edges' error also passes into the formation energies of charged states, and of those with a shallow or localised carrier.", "The remaining notes are on the crystal's structure and ground state.", "Learned potentials relaxed some other structures of this formula and put them higher, and DFT didn't calculate them, so one may still be lower."]}, "run_times": {"this_property": ["Our DFT code, r²SCAN single point (8 atoms, 128 k-points): 4 s on 4 vCPUs (Intel Xeon 6975P-C).", "Our DFT code, HSE06 single point with band energies (8 atoms, 75 k-points, bands at 2 k-points): 14 s on 16 vCPUs (Intel Xeon).", "Our DFT code, r²SCAN single point with band energies (8 atoms, 245 k-points, bands at 4 k-points): 10 s on 4 vCPUs (Intel Xeon).", "Our DFT code, r²SCAN DFPT Γ-point phonons, permittivity and Born charges with their ground state (8 atoms, 128 k-points, further k-points of its own for the field's response): 22 s on 4 vCPUs (AMD EPYC).", "pydefect, finite-size charge corrections, 22 runs: 2 to 8 s each on 4 vCPUs, summing to 80 s.", "Its runs, timed or not, include those on the perfect crystal, and any on an element, but not those behind its hull of competing phases."]}}